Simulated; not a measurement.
{"step": "cyclo[CH2CHCHCHCHCHCHCH]* → cyclo[CCHCH2CHCHCHCHCH]* + H*", "face": "Cu(111)", "about": "Part of a network of reactions for the thermal atomic layer deposition of Cu on itself. The slab was cut from the crystal at rev-vdW-DF2's lattice (a = 3.608 Å), and is 6.2 Å thick, with its lowest 50% of atoms held. In rev-vdW-DF2's tests of this slab with Cl, CO and an adatom, a finer k-mesh than the energies' moved an energy of adsorption by up to 0.02 eV (1.4%), a wider cell (where the site was the same) by 0.03 eV (2.2%), and more held layers by 0.04 eV (3.0%), where the percentages are of those energies' mean size.", "method": "Plane-wave PAW DFT in our DFT code. rev-vdW-DF2 made the structures and vibrations, from starts that learned potentials proposed, and r²SCAN+rVV10, optB88-vdW and RPBE are single points on those structures. optB88-vdW is close kin to rev-vdW-DF2, so their agreement shows little, and RPBE has no dispersion, so it binds large fragments too weakly. A star marks what is adsorbed. Each fragment is alone in its cell on a clean face, where a film that grows is crowded and rough. Energies are electronic, with no zero-point energy unless they say so. The slab is Cu64, with its lowest 32 atoms held, in a cell of 0.90 nm² by 22.5 Å, with a dipole correction. Its k-mesh is 2×2 shifted for structures and 4×4 shifted for energies, which are extrapolated from a Gaussian smearing of 0.2 eV. Each energy had a search for lower electronic states. rev-vdW-DF2's also tested for a magnet, and the other methods have spin only where it found one. Wavenumbers are with the slab held still, so by the reduced mass the stretch of a bond to one of its atoms is too low, by up to about half where that atom is much the lighter. Reactants and products are each at their lowest found, and apart, from runs that aren't among those timed here. Atoms count as bonded within 1.22 times the sum of their covalent radii plus 0.1 Å, and hollows of different stacking aren't told apart.", "search": "The learned potential PET-MAD began 18 scans and 40 guesses with the bonds half made, and refined the lowest, which it also tried at 24 other places. Another learned potential climbed from 32 copies of the lowest tops. DFT tried 1 of the lowest paths, and a lower one may exist. Moves between sites and conformers are taken to be faster than the step. One calculator jumped between all these structures, which is the likely cause of any warning on its trajectory's energy.", "known_errors": ["Against 15 barriers of small molecules on Ru, Rh, Ir and NiAl, derived from measurements (three are those of functionals that match molecular beams, one of them RPBE), the mean absolute error was 0.41 eV (46% of the mean size) in rev-vdW-DF2, 0.50 (55%) in r²SCAN+rVV10, 0.35 (39%) in optB88-vdW and 0.16 (18%) in RPBE. On average rev-vdW-DF2 put the 7 from the gas 0.56 eV (77%) too low, the 5 splittings on the surface 0.29 eV (31%) too low and the 3 recombinations 0.28 eV (22%) too high. In rev-vdW-DF2, 29 differences between them of over 0.2 eV (0.87 on average) were 58% off, and 86% had the right sign. So rev-vdW-DF2 missed our pass mark (0.2 eV and 25%, with differences under 50% off and 85% right in sign). RPBE met it. Trends between faces are barely tested. No measured case had a halogen, a precursor or a large ligand, or was on Mo or a silicide.", "A random 162 steps were searched again on PET-MAD alone, about three times as hard and from another seed. In rev-vdW-DF2 its top was over 0.1 eV lower (about 14% of a typical barrier) in 24, and that much higher in 11. Only 10 of the lower ones were converged saddles that lead to the products, and those were at most 0.5 eV lower.", "As a test of the program alone, VASP made r²SCAN+rVV10 single points on the same structures for 1099 steps of smaller fragments without spin. Its barriers differed from our DFT code's by a mean 0.004 eV (0.6% of their mean size), and by at most 0.03."], "outcome": "The top is a saddle that was converged on DFT's forces, with a negative curvature along its mode. DFT relaxations from its two sides gave the structures before and after it. Those could stop at 0.05 eV/Å, so either may be a shelf and no true minimum.", "top_above_the_reactants_eV": {"rev-vdW-DF2": 1.5, "r²SCAN+rVV10": 1.49, "optB88-vdW": 1.59, "RPBE": 1.61, "range": "0.12 eV, 8% of their mean size (0.10 eV without RPBE)"}, "reaction_energy_eV": {"rev-vdW-DF2": 0.83, "r²SCAN+rVV10": 0.73, "optB88-vdW": 0.9, "RPBE": 0.9, "range": "0.17 eV, 20% of their mean size (0.17 eV without RPBE)", "signs": "agree"}, "rates": {"about": "By transition-state theory, at kT/h over the highest in free energy of the top and the two sides, with no tunnelling, diffusion or count of equivalent paths. Where two fragments meet, a constant is per site, and is to be multiplied by both coverages. The adsorbate's atoms vibrate harmonically on a rigid slab, with imaginary modes and those under 50 cm⁻¹ raised to that, which understates the entropy of what is loosely bound.", "°C": [200, 300, 400], "forward": {"rev-vdW-DF2_zero_point_change_to_the_top_eV": -0.22, "rev-vdW-DF2_prefactor_over_the_top_at_300_°C_per_s": "1.2e+13", "log10_rate_constant_per_s": {"rev-vdW-DF2": [-0.7, 1.8, 3.6], "r²SCAN+rVV10": [-0.6, 1.9, 3.6], "optB88-vdW": [-1.6, 1.1, 2.9], "RPBE": [-1.9, 0.8, 2.7], "range": [1.3, 1.1, 0.9], "range_without_RPBE": [1.0, 0.8, 0.7]}}, "backward": {"rev-vdW-DF2_zero_point_change_to_the_top_eV": -0.05, "rev-vdW-DF2_prefactor_over_the_top_at_300_°C_per_s": "2.1e+13", "log10_rate_constant_per_s": {"rev-vdW-DF2": [6.6, 7.8, 8.7], "r²SCAN+rVV10": [5.6, 7.0, 8.0], "optB88-vdW": [6.4, 7.7, 8.6], "RPBE": [6.2, 7.5, 8.4], "range": [1.0, 0.8, 0.7], "range_without_RPBE": [1.0, 0.8, 0.7]}}}, "in_rev-vdW-DF2": {"apart": {"cyclo[CH2CHCHCHCHCHCHCH]*": "C to 1 Cu (×5)", "cyclo[CCHCH2CHCHCHCHCH]*": "C to 2 Cu; C to 1 Cu (×4)", "H*": "H to 3 Cu"}, "along_the_path": {"before": {"eV_against_the_top_on_the_structures_mesh": -1.52, "parting_C14–H15_Å": 1.1, "bonded": "C to 1 Cu (×5)"}, "top": {"eV_against_the_top_on_the_structures_mesh": 0.0, "parting_C14–H15_Å": 1.95, "bonded": "C to 1 Cu (×4); C to 2 Cu; H to 1 Cu"}, "after": {"eV_against_the_top_on_the_structures_mesh": -0.59, "parting_C14–H15_Å": 3.09, "bonded": "C to 1 Cu (×4); C to 2 Cu; H to 3 Cu"}}, "at_the_top": {"bonds_to_the_slab_Å": {"C3–Cu(s)": [2.18], "C7–Cu(s)": [2.31], "C12–Cu(s)": [2.19], "C14–Cu(s)": [2.03, 2.15], "H15–Cu(s)": [1.53], "C16–Cu(s)": [2.2]}, "own_bonds_Å": {"C1–C3": 1.43, "C3–C5": 1.44, "C5–C7": 1.39, "C7–C9": 1.51, "C9–C12": 1.51, "C12–C14": 1.39, "C1–C16": 1.41, "C14–C16": 1.45}, "bader_charge_e": -0.64, "bader_charges_e": {"C1": -0.05, "C3": -0.13, "C5": -0.08, "C7": -0.1, "C9": 0.06, "C12": -0.11, "C14": -0.24, "C16": -0.11}, "work_function_eV": {"clean": 5.02, "with_it": 4.01}, "d_band_centre_of_the_bonded_atoms_when_clean_eV": -2.44, "largest_move_of_a_slab_atom_Å": 0.21, "wavenumbers_cm-1": "880i 48 85 100 135 184 188 248 261 270 298 330 406 449 554 590 668 700 721 753 766 782 826 866 869 888 918 970 1068 1106 1171 1224 1252 1271 1299 1363 1374 1398 1408 1435 1450 1485 1660 2839 2873 2978 2985 3006 3018 3028 3053", "structure_Å": "C1 0.00 0.00 2.38; H2 0.72 -0.76 2.69; C3 0.61 1.29 2.24; H4 1.69 1.25 2.45; C5 0.12 2.64 2.28; H6 0.93 3.38 2.30; C7 -1.16 3.17 2.46; H8 -1.19 4.24 2.71; C9 -2.35 2.37 2.94; H10 -3.14 3.08 3.23; H11 -2.04 1.83 3.85; C12 -2.99 1.36 2.00; H13 -4.08 1.50 1.89; C14 -2.49 0.10 1.68; H15 -3.91 -1.22 1.50; C16 -1.28 -0.54 2.13; H17 -1.40 -1.59 2.42; Cu(s) 0.59 1.35 0.06; Cu(s) -0.81 3.55 0.20; Cu(s) -2.15 1.37 -0.02; Cu(s) -3.34 -0.88 0.12; Cu(s) -0.72 -0.90 0.04"}}, "run_times": ["a search for a fragment's poses with the learned potential PET-MAD (81 atoms): 841 s on 16 vCPUs (AMD EPYC).", "a search for a step's saddles with the learned potential PET-MAD (81 atoms): 686 s on 16 vCPUs (AMD EPYC).", "rev-vdW-DF2 search for a saddle and its ends in our DFT code, with the learned potential PET-MAD choosing the steps (81 atoms): 344 s on 16 vCPUs (AMD EPYC).", "rev-vdW-DF2 relaxation of a slab in our DFT code (64 atoms): 33 s on 16 vCPUs (AMD EPYC).", "rev-vdW-DF2 single point on a slab in our DFT code, with a search for lower electronic states, 3 runs (64 to 81 atoms): 61 to 553 s each on 16 vCPUs (AMD EPYC, Intel Xeon).", "r²SCAN+rVV10 single point on a slab in our DFT code, with a search for lower electronic states, 2 runs (64 to 81 atoms): 156 to 341 s each on 16 vCPUs (AMD EPYC, Intel Xeon).", "optB88-vdW single point on a slab in our DFT code, with a search for lower electronic states, 2 runs (64 to 81 atoms): 51 to 213 s each on 16 vCPUs (AMD EPYC, Intel Xeon).", "RPBE single point on a slab in our DFT code, with a search for lower electronic states, 2 runs (64 to 81 atoms): 42 to 84 s each on 16 vCPUs (AMD EPYC, Intel Xeon).", "searches for saddles and their ends with a learned potential, and not DFT (81 atoms): 25 s on one shared H100.", "rev-vdW-DF2 force constants of an adsorbate by finite differences in our DFT code, 3 runs (81 atoms): 389 to 818 s each on 16 vCPUs (AMD EPYC, Intel Xeon)."]}